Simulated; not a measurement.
{"formula": "Cs3In2Cl9", "space_group": "R-3c", "property": "band gap", "method": {"name": "HSE06, without phonons or spin–orbit coupling, but for the values that name the coupling", "program": "dft", "known_error": "In our tests on ten ionic halides to which it gave 4 to 6 eV, HSE06 was 1.1 to 2.6 eV narrower than the measured band gap."}, "values": {"band_gap_eV": 4.94, "gap_type": "direct", "valence_top_at": "Γ", "conduction_bottom_at": "Γ", "least_direct_gap_eV": 4.94, "band_gap_with_spin_orbit_eV": 4.94}, "structure": {"cell": {"a": 12.637, "c": 18.01}, "sites": [["Cs", "18e", 0.3398, 0, 0.25], ["In", "12c", 0, 0, 0.1505], ["Cl", "18e", 0.8456, 0, 0.25], ["Cl", "36f", 0.0036, 0.1733, 0.4117]], "relaxed_in": "r²SCAN+rVV10", "starting_structure": "a measured one from the Crystallography Open Database"}, "ground_state": {"method": "r²SCAN+rVV10", "program": "dft", "energy_above_hull_meV_per_atom": 0, "band_gap_eV": 4.1, "magnetic_order": "none"}, "notes_on_the_results": {"notes": ["Spin–orbit coupling doesn't change the gap in r²SCAN on this structure, and so is taken not to change HSE06's."]}, "run_times": {"this_property": ["HSE06 single point with band energies (28 atoms, 9 k-points, bands at 4 k-points): 54 s on 16 vCPUs (AMD EPYC).", "r²SCAN single point (28 atoms, 3×3×3 k-mesh): 18 s on 4 vCPUs (AMD EPYC).", "r²SCAN single point (28 atoms, 50 k-points): 9 s on 16 vCPUs (AMD EPYC).", "r²SCAN single point with band energies, 2 runs (28 atoms, 3×3×3 k-mesh): 13 s (bands at 11 k-points) and 16 s (bands at 24 k-points) on 16 vCPUs (AMD EPYC).", "r²SCAN+SOC single point with band energies (28 atoms, 3×3×3 k-mesh, with a search for the band edges over many further k-points): 30 s on 16 vCPUs (AMD EPYC).", "Together these used 34 vCPU-minutes.", "Of these, the runs added for a study of the band edges with spin–orbit coupling (methods run: r²SCAN, r²SCAN+SOC) used 19 vCPU-minutes.", "A calculation may also rest on runs that weren't added for it."]}}